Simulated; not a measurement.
{"formula": "Pd6SiSb2", "space_group": "P-62m", "property": "Bader charges", "method": {"name": "r²SCAN, with Bader's analysis of the density", "program": "our DFT code", "known_error": "In our tests on over 100 crystals, our DFT code's and VASP's mean charges of an element differed by 0.01 e in the median, and by about 0.3 e at most, in perchlorates, where our DFT code's match a calculation with all the electrons."}, "notes": ["Sites are numbered by element in the order of the structure's list, and are given only where an element's atoms differ by 0.05 e or more.", "A Bader charge is not an oxidation state: in a salt it's usually smaller, and in an alloy it also counts how the atoms share the space.", "Our own script averages the atoms' charges, and gives any maximum of the density on a bond between two like atoms of a non-metal or metalloid to those atoms.", "Electrons between the atoms, as in an electride, count as an atom's unless the density has a maximum there.", "The values leave out spin–orbit coupling."], "values": {"mean_charges_e": {"Pd": -0.29, "Si": 0.86, "Sb": 0.43}, "charges_of_unlike_sites_e": {"Pd1": -0.22, "Pd2": -0.35}, "mean_basin_volumes_Å3": {"Pd": 16.8, "Si": 10.2, "Sb": 18.6}}, "structure": {"cell": {"a": 6.944, "c": 3.549}, "sites": [["Pd", "3f", 0.3748, 0, 0], ["Pd", "3g", 0.7552, 0, 0.5], ["Si", "1a", 0, 0, 0], ["Sb", "2d", "1/3", "2/3", 0.5]], "relaxed_in": "r²SCAN", "starting_structure": "a calculated one from the Open Quantum Materials Database"}, "ground_state": {"method": "r²SCAN", "program": "our DFT code", "energy_above_hull_meV_per_atom": 0, "magnetic_order": "none"}, "run_times": {"this_property": ["Our DFT code, r²SCAN single point with Bader charges (9 atoms, 686 k-points): 18 s on 4 vCPUs (AMD EPYC)."]}}